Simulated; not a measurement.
{"material": "amorphous SiO₂/largely crystalline HfO₂ with an oxide layer of 50% Hg and 50% La", "family": "dipole layers between amorphous silica and largely crystalline hafnia", "design": {"dopant": "La", "codopant": "Hg", "share": 50}, "added_cations_1e14_per_cm2": {"Hg": 3.63, "La": 3.63}, "method": "Learned potentials made this structure. NEP89 quenched the two films, and PET-MAD relaxed them, and then, with every mass set to 25 u, melted the middle of the stack at 5000 K, held it at 3200 K for 4.5 ps, cooled it to 1400 K in 9 ps and then to 100 K, and relaxed it. r²SCAN at 500 eV (PAW, Γ point, dipole correction) then relaxed it for up to 12 steps, towards 0.12 eV/Å. Atoms tagged 0 stayed where the potentials put them, and those tagged 2 moved as one body. The undoped stacks' and crystalline oxides' values were calculated beforehand in the DFT code, with the same PAW files. A threshold shift is the vacuum step of a blank, which is the same stack with a layer of HfO₂, less this stack's.", "check_against_measurements": "This method missed its check: for six elements, differences between mean shifts were 0.32 V off, where 0.25 was allowed and predicting no change gives 0.44. That supports a large change's direction, and not its size. The other quantities are unchecked. No measured shift was compared for Hg.", "limits": "There is no silicon channel, gate metal or fixed charge, and the layer was put at the interface by hand. The potentials have no explicit long-range electrostatics. PET-MAD's energies favour large dipoles more than r²SCAN's do, so it probably exaggerates differences between layers. The slab's free faces can set its gap. The melt's height is fixed by an assumed volume for each oxide, which the added thickness mostly repeats.", "note": "This is one small glass. Its step scatters from glass to glass by 0.6 to 1.2 V, depending on the layer, so only the mean of many is a prediction. A state's shares are as the DFT code divides it among the atoms, and another division would give other shares.", "zero_of_the_shifts": "The blank only adds HfO₂ to HfO₂, which should shift nothing, yet its vacuum step lies 0.26 ± 0.05 V from that of the stack with no layer, for an unknown cause. So the zero of these shifts is unsure by about that much, and those from the blank were mostly more negative than the measured ones.", "r2SCAN": {"vacuum_step_hafnia_less_silica_eV": -1.552, "slab_gap_eV": 2.038, "highest_filled_state_shares": {"Si": 0.0, "O": 0.95, "Hf": 0.04, "Hg": 0.0, "La": 0.0}, "lowest_empty_state_shares": {"Si": 0.02, "O": 0.48, "Hf": 0.03, "Hg": 0.46, "La": 0.01}, "threshold_shift_V": -0.38, "largest_force_left_eV_per_angstrom": 0.591, "dopants": {"Hg": {"effective_coordination_number": 2.67, "oxygen_bond_angstrom": 2.135, "share_of_its_oxygens_on_Si": 0.5, "share_of_its_oxygens_on_Hf": 0.4}, "La": {"effective_coordination_number": 5.86, "oxygen_bond_angstrom": 2.46, "share_of_its_oxygens_on_Si": 0.41, "share_of_its_oxygens_on_Hf": 0.68}}, "Si_O_Si_bridges": 42, "oxygens_on_one_Si": 13, "O_O_bonds": 0}, "structure_from_the_learned_potentials": {"cell_angstrom": [10.5, 10.5, 29.0], "elements": "Si O O O O Si Si O O O Si O Si O O Si Si O Si Si O O O O O O O Si O O Si O O O O O O O Si O Si Si O O Si O Si O O O O Si O O O O Si O O O Si O O Si O O Si O O Si Si Si O Hf Hf O O O O O O O O Hf O Hf O O O O O Hf O Hf O Hf O O O O O Hf Hf O O Hf Hf O O O O O Hf Hf O O O O Hf Hf O O O O Hf Hf O O O O Hf Hf O O Hf Hf O Hf Hf O O O Hf O O Hg Hg O O Hg O La Hg O O O La O La La O O", "tags": "000001011011011100101010101100101100001101100101011011011110000110100100221222121111112221212121122121112212111222111122122112111222222112212211111111111111111111", "positions_angstrom": [[2.89, 8.423, 5.646], [7.888, 6.806, 5.994], [8.286, 2.009, 6.973], [9.665, 8.575, 5.498], [4.387, 8.602, 5.071], [5.385, 0.072, 17.666], [6.776, 9.222, 8.528], [4.409, 3.646, 9.705], [0.495, 8.224, 12.035], [8.072, 8.752, 7.664], [3.857, 8.427, 12.604], [9.949, 6.602, 10.384], [1.938, 3.24, 6.713], [7.322, 0.12, 9.118], [7.356, 5.044, 13.782], [9.287, 5.291, 9.711], [1.843, 8.073, 8.187], [3.144, 2.26, 6.234], [7.638, 6.638, 13.583], [1.388, 6.0, 6.188], [4.988, 4.329, 12.826], [4.971, 0.527, 5.481], [0.584, 10.249, 10.487], [1.742, 9.541, 5.289], [10.443, 4.179, 9.671], [8.966, 5.626, 8.183], [8.072, 4.764, 10.649], [6.163, 3.882, 13.813], [0.643, 9.047, 7.646], [0.4, 2.81, 6.409], [10.488, 1.175, 10.07], [2.182, 4.626, 5.95], [3.442, 6.915, 12.231], [3.544, 1.762, 15.93], [7.006, 9.18, 5.236], [5.868, 2.868, 5.925], [1.496, 6.551, 7.72], [10.315, 5.756, 5.891], [1.49, 9.062, 11.073], [6.679, 7.254, 12.426], [8.16, 8.385, 6.07], [7.436, 0.879, 10.537], [4.786, 1.288, 18.589], [10.125, 0.452, 6.018], [8.85, 5.644, 6.559], [1.158, 2.202, 10.534], [0.329, 9.528, 6.108], [2.053, 8.228, 9.768], [4.987, 1.571, 7.985], [8.997, 1.414, 10.73], [8.432, 8.546, 11.263], [9.874, 1.693, 6.99], [2.688, 9.49, 12.049], [6.349, 2.062, 10.381], [2.157, 7.042, 5.211], [6.398, 8.276, 9.787], [6.727, 8.7, 11.43], [2.272, 4.582, 10.954], [7.02, 10.376, 11.726], [5.635, 9.435, 7.401], [4.702, 1.822, 6.392], [6.578, 3.609, 8.287], [3.113, 8.473, 7.263], [9.592, 7.537, 11.64], [0.486, 1.609, 16.33], [1.97, 3.516, 8.298], [1.476, 3.672, 9.864], [10.328, 1.296, 8.475], [8.047, 4.34, 6.095], [5.513, 2.684, 9.12], [7.188, 3.207, 6.817], [5.518, 9.542, 5.788], [3.377, 2.123, 22.101], [10.376, 0.652, 23.494], [2.17, 0.767, 16.822], [6.872, 2.122, 22.106], [5.122, 4.61, 23.871], [5.127, 7.051, 23.922], [6.52, 6.044, 18.901], [5.128, 9.859, 23.868], [10.085, 1.825, 19.214], [10.122, 9.73, 18.563], [8.588, 8.272, 20.328], [3.46, 2.516, 19.566], [10.285, 3.143, 13.646], [10.475, 3.952, 19.545], [10.373, 4.65, 21.914], [10.371, 7.374, 22.109], [10.382, 9.902, 21.91], [4.945, 7.987, 20.132], [1.629, 9.857, 23.865], [3.037, 7.28, 19.592], [3.374, 4.651, 21.916], [1.583, 5.712, 16.934], [10.374, 2.125, 22.108], [6.84, 4.295, 19.76], [10.083, 5.548, 15.93], [3.375, 7.372, 22.112], [8.622, 4.61, 23.87], [9.316, 5.574, 19.116], [6.879, 7.37, 22.103], [0.038, 3.459, 15.583], [10.103, 7.422, 19.135], [1.7, 3.17, 20.331], [1.629, 1.798, 23.918], [3.377, 0.652, 23.493], [5.043, 2.771, 16.832], [8.621, 7.054, 23.929], [6.564, 9.729, 18.367], [1.968, 4.325, 15.342], [8.558, 3.426, 20.309], [3.381, 9.896, 21.911], [6.875, 5.904, 23.498], [8.623, 3.24, 22.396], [5.138, 3.362, 20.338], [1.582, 8.56, 20.161], [3.619, 3.65, 18.019], [3.283, 7.016, 17.619], [6.874, 0.654, 23.497], [8.624, 8.49, 22.394], [1.517, 5.938, 19.415], [1.622, 4.606, 23.87], [8.629, 9.863, 23.862], [7.679, 7.237, 15.063], [3.164, 8.299, 15.882], [1.624, 8.488, 22.394], [4.088, 8.625, 14.197], [2.196, 0.854, 18.904], [6.663, 3.449, 17.999], [5.122, 1.803, 23.924], [5.124, 3.242, 22.396], [5.128, 8.488, 22.395], [1.618, 7.049, 23.924], [6.875, 9.9, 21.913], [10.37, 5.902, 23.5], [6.928, 7.981, 19.274], [0.672, 3.996, 17.683], [1.625, 3.24, 22.394], [3.372, 5.902, 23.501], [6.17, 1.007, 16.562], [8.623, 1.803, 23.923], [6.876, 4.648, 21.915], [0.519, 0.243, 19.869], [5.725, 3.941, 15.381], [5.117, 8.946, 11.772], [3.294, 1.715, 12.884], [9.082, 3.805, 12.192], [8.417, 7.626, 17.817], [8.688, 3.143, 16.286], [2.238, 4.456, 13.225], [4.11, 9.717, 17.151], [9.982, 8.137, 15.568], [7.854, 1.009, 14.253], [1.687, 9.594, 15.883], [1.882, 6.952, 15.3], [0.596, 7.441, 17.454], [4.691, 5.515, 10.957], [9.196, 6.758, 13.03], [8.667, 1.07, 17.392], [7.876, 5.376, 16.72], [6.875, 2.513, 13.318], [8.857, 10.214, 15.423]]}, "structure_after_r2SCAN": {"cell_angstrom": [10.5, 10.5, 29.0], "elements": "Si O O O O Si Si O O O Si O Si O O Si Si O Si Si O O O O O O O Si O O Si O O O O O O O Si O Si Si O O Si O Si O O O O Si O O O O Si O O O Si O O Si O O Si O O Si Si Si O Hf Hf O O O O O O O O Hf O Hf O O O O O Hf O Hf O Hf O O O O O Hf Hf O O Hf Hf O O O O O Hf Hf O O O O Hf Hf O O O O Hf Hf O O O O Hf Hf O O Hf Hf O Hf Hf O O O Hf O O Hg Hg O O Hg O La Hg O O O La O La La O O", "tags": "000001011011011100101010101100101100001101100101011011011110000110100100221222121111112221212121122121112212111222111122122112111222222112212211111111111111111111", "positions_angstrom": [[2.89, 8.423, 5.646], [7.888, 6.806, 5.994], [8.286, 2.009, 6.973], [9.665, 8.575, 5.498], [4.387, 8.602, 5.071], [4.979, -0.032, 17.395], [6.776, 9.222, 8.528], [4.384, 3.576, 9.689], [0.395, 8.156, 12.031], [8.072, 8.752, 7.664], [3.76, 8.443, 12.598], [9.918, 6.549, 10.369], [1.938, 3.24, 6.713], [7.34, 0.11, 9.099], [6.998, 4.869, 13.392], [9.247, 5.241, 9.689], [1.843, 8.073, 8.187], [3.144, 2.26, 6.234], [7.41, 6.449, 13.357], [1.388, 6.0, 6.188], [4.555, 4.039, 12.704], [4.971, 0.527, 5.481], [0.522, 10.229, 10.504], [1.742, 9.541, 5.289], [10.378, 4.109, 9.63], [8.966, 5.626, 8.183], [8.028, 4.727, 10.617], [5.862, 3.728, 13.646], [0.643, 9.047, 7.646], [0.4, 2.81, 6.409], [10.482, 1.17, 10.064], [2.182, 4.626, 5.95], [3.342, 6.933, 12.142], [3.154, 1.693, 15.531], [7.006, 9.18, 5.236], [5.868, 2.868, 5.925], [1.496, 6.551, 7.72], [10.315, 5.756, 5.891], [1.406, 9.032, 11.08], [6.511, 7.124, 12.198], [8.16, 8.385, 6.07], [7.438, 0.86, 10.508], [4.346, 1.18, 18.295], [10.125, 0.452, 6.018], [8.85, 5.644, 6.559], [1.157, 2.202, 10.535], [0.329, 9.528, 6.108], [2.021, 8.218, 9.784], [4.987, 1.571, 7.985], [8.985, 1.391, 10.726], [8.336, 8.496, 11.28], [9.874, 1.693, 6.99], [2.573, 9.472, 12.092], [6.365, 2.053, 10.358], [2.157, 7.042, 5.211], [6.299, 8.297, 9.766], [6.627, 8.671, 11.38], [2.182, 4.67, 10.877], [6.969, 10.347, 11.673], [5.635, 9.435, 7.401], [4.702, 1.822, 6.392], [6.578, 3.609, 8.287], [3.113, 8.473, 7.263], [9.491, 7.468, 11.6], [0.14, 1.476, 16.146], [1.97, 3.516, 8.298], [1.428, 3.675, 9.835], [10.328, 1.296, 8.475], [8.047, 4.34, 6.095], [5.533, 2.659, 9.097], [7.188, 3.207, 6.817], [5.518, 9.542, 5.788], [2.924, 2.026, 21.834], [9.924, 0.555, 23.227], [1.817, 0.639, 16.58], [6.42, 2.025, 21.838], [4.669, 4.513, 23.604], [4.675, 6.954, 23.654], [6.135, 5.928, 18.673], [4.676, 9.762, 23.6], [9.658, 1.724, 18.979], [9.682, 9.638, 18.357], [8.158, 8.152, 20.063], [3.002, 2.378, 19.342], [10.155, 2.884, 13.486], [10.03, 3.84, 19.319], [9.921, 4.553, 21.646], [9.918, 7.277, 21.841], [9.929, 9.804, 21.642], [4.525, 7.884, 19.856], [1.176, 9.759, 23.598], [2.625, 7.157, 19.414], [2.921, 4.554, 21.648], [1.146, 5.588, 16.815], [9.922, 2.028, 21.84], [6.382, 4.19, 19.566], [9.77, 5.4, 15.738], [2.922, 7.274, 21.844], [8.17, 4.513, 23.602], [8.959, 5.487, 18.772], [6.426, 7.272, 21.835], [-0.325, 3.313, 15.419], [9.691, 7.374, 18.87], [1.26, 3.058, 20.063], [1.176, 1.701, 23.65], [2.925, 0.555, 23.225], [4.739, 2.716, 16.692], [8.168, 6.957, 23.661], [6.136, 9.621, 18.098], [1.635, 4.231, 15.141], [8.113, 3.358, 20.037], [2.928, 9.799, 21.643], [6.422, 5.807, 23.231], [8.17, 3.143, 22.129], [4.688, 3.241, 20.06], [1.144, 8.432, 19.889], [3.21, 3.488, 17.758], [2.898, 6.902, 17.411], [6.421, 0.557, 23.229], [8.172, 8.393, 22.126], [1.123, 5.815, 19.112], [1.17, 4.509, 23.602], [8.176, 9.766, 23.594], [7.346, 7.011, 14.843], [2.759, 8.152, 15.743], [1.171, 8.39, 22.126], [3.916, 8.472, 14.203], [1.764, 0.732, 18.639], [6.301, 3.319, 17.778], [4.67, 1.706, 23.656], [4.671, 3.145, 22.129], [4.675, 8.391, 22.127], [1.166, 6.952, 23.656], [6.422, 9.803, 21.646], [9.917, 5.805, 23.232], [6.507, 7.873, 19.029], [0.316, 3.836, 17.474], [1.173, 3.143, 22.126], [2.919, 5.805, 23.234], [5.737, 0.921, 16.293], [8.17, 1.706, 23.656], [6.423, 4.55, 21.647], [0.09, 0.153, 19.653], [5.388, 3.895, 15.196], [5.05, 8.977, 11.841], [2.982, 2.915, 13.8], [9.039, 3.704, 12.086], [8.023, 7.563, 17.561], [8.316, 3.016, 16.021], [1.775, 5.609, 13.166], [3.688, 9.656, 16.876], [9.592, 8.047, 15.333], [7.471, 0.839, 14.087], [1.308, 9.483, 15.666], [1.506, 6.809, 14.982], [0.25, 7.39, 17.198], [4.519, 5.479, 10.766], [9.022, 6.626, 12.943], [8.261, 0.948, 17.206], [7.551, 5.283, 16.589], [6.428, 2.307, 13.206], [8.471, 10.077, 15.264]]}, "run_times": ["melt and quench of 2 cells with the learned potential PET-MAD, 64 runs (162 atoms): 2,483 to 5,645 s each on 4 vCPUs (AMD EPYC, Intel Xeon).", "r²SCAN relaxation, 117 runs (162 atoms): 129 to 1,489 s each on 16 vCPUs (AMD EPYC, Intel Xeon).", "HSE06 single point, 3 runs (162 atoms): 426 to 849 s each on 16 vCPUs (AMD EPYC, Intel Xeon)."]}